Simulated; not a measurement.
{"formula": "C3H6N6O", "space_group": "P2_1/c", "property": "relaxed structure and formation energy", "method": {"name": "r²SCAN+rVV10", "program": "dft", "known_error": "On molecular and organic crystals with hydrogen in our tests, none with a Hubbard U, it put 14 formation energies 0.1 eV per atom below their measured enthalpies, and made volumes 5% too small, on average. Its competing phases and elements may have used any of our builds. Put on one zero, their energies agreed within 0.13 meV per atom in nine of ten, but about one magnetic run in fifty ended in another state."}, "notes": ["The hull is built from a list of measured and predicted phases of these elements, in the same method. Most of those were relaxed by a learned potential and then loosely by DFT, which in a few left the potential's cell as it was.", "The formation energy leaves out zero-point energy, which matters with so much hydrogen.", "The cohesive energy is relative to free atoms, and not to free molecules.", "An organic compound can lie far above the hull and still keep, since its bonds change only over high barriers.", "The groups are judged by their atoms' distances, and leave out bonds to metals.", "A label such as C1 counts that element's sites, in the structure's order.", "The formation energy is relative to graphite, H₂ molecules, O₂ molecules and N₂ molecules.", "Our list of phases has no other structure of this formula, so none was compared.", "In a crystal of molecules, the gap in r²SCAN+rVV10 was typically 35 to 45% narrower than by G₀W₀ in our tests."], "values": {"formation_energy_eV_per_atom": 0.059, "energy_above_hull_meV_per_atom": 424, "cohesive_energy_eV_per_atom": 4.24, "band_gap_eV": 3.0, "gap_is_direct": true, "least_direct_gap_eV": 3.0, "density_g_per_cm3": 1.6, "volume_Å3_per_atom": 9.22, "magnetic_order": "none", "covalent_groups_of_non_metals_per_formula_unit": {"C3H6N6O": 1}, "dimensions_of_bonding": 0, "is_polar": false, "nearest_neighbours_Å": {"C–H": 1.08, "O–N": 1.22, "N–N": 1.29, "C–N": 1.32}, "neighbours": {"C1 and C3": "3 H at 1.08 to 1.09 Å and 1 N at 1.45 to 1.46 Å", "C2": "3 N (1 at 1.32, 1 at 1.34 and 1 at 1.37 Å)", "H1, H2, H3, H4, H5 and H6": "1 C at 1.08 to 1.09 Å", "O": "1 N at 1.22 Å", "N1 and N5": "1 N at 1.34 to 1.35 Å and 2 C at 1.34 to 1.46 Å", "N2": "1 O at 1.22 Å and 1 N at 1.34 Å (O–N–N 115°)", "N3": "1 C at 1.32 Å and 1 N at 1.35 Å (C–N–N 105°)", "N4 and N6": "2 N at 1.29 to 1.35 Å (107 to 111° apart)"}, "lowest_mixture_of_other_formulas": [{"formula": "C3H6N6", "space_group": "P2_1/c", "share_of_atoms": 0.469, "formation_energy_eV_per_atom": -0.23}, {"formula": "NH4CH2O2N", "space_group": "Ibam", "share_of_atoms": 0.344, "formation_energy_eV_per_atom": -0.731, "structure_is_from": "the Materials Project"}, {"formula": "N2", "space_group": "P4_2/mnm", "share_of_atoms": 0.125, "formation_energy_eV_per_atom": -0.047, "structure_is_from": "the Materials Project"}, {"formula": "C", "share_of_atoms": 0.062}], "energy_above_that_mixture_meV_per_atom": 424}, "measured": ["Measured at 295 K: a = 14.045 Å, b = 5.788 Å, c = 8.231 Å and β = 102.28° (Journal of Organic Chemistry, 2006; COD 4021470). The relaxed volume is 9.7% smaller. In the measured cell, the relaxed fractional coordinates put every atom but H within 0.15 Å of its measured place, and every H within 0.64 Å. A measured place of H is often rough, above all where it was found with X-rays, which hardly see H and put it too near the atom that it is bonded to.", "Measured: volume 10.22 Å³/atom (295 K, diffraction)."], "structure": {"cell": {"a": 13.531, "b": 5.485, "c": 8.243, "beta": 105.23}, "sites": [["C", "4e", 0.0816, 0.1377, 0.3253], ["C", "4e", 0.2536, 0.061, 0.2994], ["C", "4e", 0.398, 0.7374, 0.9313], ["H", "4e", 0.0507, 0.1443, 0.1893], ["H", "4e", 0.0277, 0.0532, 0.385], ["H", "4e", 0.1005, 0.1792, 0.8752], ["H", "4e", 0.3522, 0.5978, 0.4037], ["H", "4e", 0.4084, 0.6857, 0.0621], ["H", "4e", 0.4716, 0.7634, 0.9035], ["O", "4e", 0.1167, 0.739, 0.5198], ["N", "4e", 0.1745, 0.5093, 0.8649], ["N", "4e", 0.189, 0.7069, 0.9643], ["N", "4e", 0.246, 0.25, 0.1973], ["N", "4e", 0.3374, 0.2372, 0.6606], ["N", "4e", 0.3468, 0.5403, 0.8243], ["N", "4e", 0.3982, 0.0929, 0.2356]], "relaxed_in": "r²SCAN+rVV10", "before_relaxation": {"source": "a measured one from the Crystallography Open Database", "space_group": "P2_1/c", "cell": {"a": 14.045, "b": 5.788, "c": 8.231, "beta": 102.28}, "sites": [["C", "4e", 0.0917, 0.1316, 0.3311], ["C", "4e", 0.2587, 0.063, 0.2977], ["C", "4e", 0.3923, 0.7264, 0.9226], ["H", "4e", 0.048, 0.0766, 0.2328], ["H", "4e", 0.0609, 0.1195, 0.4243], ["H", "4e", 0.1078, 0.2098, 0.8158], ["H", "4e", 0.3547, 0.6359, 0.3921], ["H", "4e", 0.3957, 0.6932, 0.038], ["H", "4e", 0.4569, 0.7488, 0.9043], ["O", "4e", 0.1166, 0.7483, 0.5027], ["N", "4e", 0.1797, 0.5061, 0.8617], ["N", "4e", 0.1897, 0.6999, 0.9517], ["N", "4e", 0.2548, 0.2436, 0.2005], ["N", "4e", 0.3451, 0.2439, 0.6656], ["N", "4e", 0.3464, 0.5342, 0.8219], ["N", "4e", 0.4006, 0.0927, 0.2366]]}}, "notes_on_the_results": {"notes": ["DFT reaches this structure both by itself and after a learned potential has taken the relaxation's first steps. No distortion of lower symmetry was looked for, except any that an order of spins or orbitals brings, so the crystal may be unstable against one.", "Its volume ends 10% smaller than in the measured structure from which it began. The calculation leaves out thermal and zero-point expansion.", "The strongest bonds, judged by their lengths, form separate C₃H₆ON₆ groups, and the shortest contact between those is H–H at 2.29 Å. Between atoms other than H it is N–N at 3.01 Å.", "No moments survive from a start with parallel spins.", "The band gap is direct, at a point near k = (0, 0.17, 0). Here k is in the reciprocal axes of the conventional cell."]}, "run_times": {"relaxation_and_ground_state": ["The learned potential PET-MAD, first guess at the structure, which DFT may not use (64 atoms): 25 s on 4 vCPUs (AMD EPYC).", "r²SCAN+rVV10 single point, 2 runs (64 atoms, 18 k-points, spin-polarised): 11 to 16 s each on 16 vCPUs.", "r²SCAN+rVV10 relaxation, 4 runs (64 atoms): from 6 s (18 k-points, 2 steps) to 46 s (12 k-points, 20 steps) on 16 vCPUs, summing to 2.2 min.", "r²SCAN+rVV10 single point with band energies, 2 runs (64 atoms, 18 k-points): 16 s (bands at 20 k-points) and 33 s (bands at 61 k-points) on 16 vCPUs (Intel Xeon).", "Together these used 57 vCPU-minutes."]}}